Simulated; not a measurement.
{"fragment": "Ru(tmm)", "formula": "RuC4H6", "abbreviations": {"tmm": "trimethylenemethane, C4H6"}, "face": "Ru(10-11)", "about": "Part of a network of reactions for the thermal atomic layer deposition of Ru on itself. The slab was cut from the crystal at rev-vdW-DF2's lattice (a = 2.711, c = 4.276 Å), and is 6.5 Å thick, with its lowest 50% of atoms held. In rev-vdW-DF2 its surface energy is 10% above that of the lowest face that was tried, (0001). In rev-vdW-DF2's tests of this slab with Cl, CO and an adatom, a finer k-mesh than the energies' moved an energy of adsorption by up to 0.02 eV (1.0%), a wider cell (where the site was the same) by 0.008 eV (0.4%), and more held layers by 0.09 eV (4.8%), where the percentages are of those energies' mean size.", "method": "Plane-wave PAW DFT. rev-vdW-DF2 made the structures and vibrations, from starts that learned potentials proposed, and r²SCAN+rVV10, optB88-vdW and RPBE are single points on those structures. optB88-vdW is close kin to rev-vdW-DF2, so their agreement shows little, and RPBE has no dispersion, so it binds large fragments too weakly. A star marks what is adsorbed. Each fragment is alone in its cell on a clean face, where a film that grows is crowded and rough. Energies are electronic, with no zero-point energy unless they say so. The slab is Ru56, with its lowest 28 atoms held, in a cell of 0.93 nm² by 22.5 Å, with a dipole correction. Its k-mesh is 2×2 shifted for structures and 3×3 for energies, which are extrapolated from a Gaussian smearing of 0.2 eV. Each energy had a search for lower electronic states. rev-vdW-DF2's also tested for a magnet, and the other methods have spin only where it found one. Free molecules and solids were relaxed in rev-vdW-DF2 too, in cells and meshes of their own, and each method has one cutoff for them and the slab. Atoms count as bonded within 1.22 times the sum of their covalent radii plus 0.1 Å, and hollows of different stacking aren't told apart. Wavenumbers are with the slab held still, so by the reduced mass the stretch of a bond to one of its atoms is too low, by up to about half where that atom is much the lighter.", "search": "The learned potential PET-MAD relaxed 112 starts, which were made by docking it at random sites. It then tried 96 changes to the lowest. Another learned potential relaxed 144 more starts. DFT relaxed 4 of the proposed structures.", "known_errors": ["Against 9 binding energies of H, O and small molecules on Ru, Rh and Ir, derived from measurements, the mean absolute error was 0.33 eV (29% of the mean size) in rev-vdW-DF2, 0.49 (43%) in r²SCAN+rVV10, 0.33 (29%) in optB88-vdW and 0.29 (25%) in RPBE. In rev-vdW-DF2, all of them were too strong. RPBE's error is mostly that of NH₃ and two alkanes, which it binds too weakly or not at all. In rev-vdW-DF2, 7 differences between them of over 0.2 eV (0.61 on average) were 25% off, and 100% had the right sign. So rev-vdW-DF2 missed our pass mark (0.2 eV and 25%, with differences under 50% off and 85% right in sign). Trends between faces are barely tested. No measured case had a halogen, a precursor or a large ligand, or was on Mo or a compound.", "In all 26 whole reactions that were checked against tabulated enthalpies (of metal halides, carbonyls and RuO₄), all four methods put the way from the gaseous precursor to the film too far uphill, by a mean 1.6 to 1.9 eV a molecule (47% to 57% of the mean size). Their spread doesn't show this error, and how it's shared among the steps is unknown.", "A random 75 early fragments were searched again, about three times as hard and from another seed. In rev-vdW-DF2 that found a state over 0.1 eV lower (3% of a mean formation energy) in 6 of them, by at most 0.8 eV. The larger ones among them had had about 50 to 65 starts on PET-MAD, where later ones have 112."], "first_starts_that_became_something_else_on_PET-MAD": {"Ru(CH2C)(CH2)(CH)* + H*": 1}, "formation_energy_eV": {"reaction": "Ru(solid) + 4 CH4(g) → Ru(tmm)* + 5 H2(g)", "rev-vdW-DF2": 2.92, "r²SCAN+rVV10": 3.07, "optB88-vdW": 2.96, "RPBE": 4.46, "range": "1.54 eV, 46% of their mean size (0.15 eV without RPBE)", "signs": "agree"}, "in_rev-vdW-DF2": {"bonded": "Ru to 4 Ru; C to 1 Ru (×2); C to 2 Ru", "bonds_to_the_slab_Å": {"Ru1–Ru(s)": [2.35, 2.35, 2.68, 2.68], "C5–Ru(s)": [2.2], "C6–Ru(s)": [2.21], "C9–Ru(s)": [2.22, 2.53]}, "own_bonds_Å": {"Ru1–C2": 2.09, "C2–C5": 1.47, "C5–C6": 1.46, "C5–C9": 1.46}, "bader_charge_e": -0.36, "bader_charges_e": {"Ru1": 0.13, "C2": -0.2, "C5": -0.06, "C6": -0.21, "C9": -0.21}, "work_function_eV": {"clean": 5.2, "with_it": 4.42}, "d_band_centre_of_the_bonded_atoms_when_clean_eV": -1.38, "largest_move_of_a_slab_atom_Å": 0.2, "wavenumbers_cm-1": "77 99 133 173 179 198 305 356 388 418 459 575 591 697 700 802 894 897 968 970 999 1003 1265 1286 1364 1374 1386 2832 2837 2937 3006 3031 3032", "poses_and_their_eV_above_it_on_the_structures_mesh": [["Ru to 4 Ru; C to 1 Ru (×2); C to 2 Ru", 0.0], ["Ru to 4 Ru; C to 1 Ru (×2); C to 2 Ru; H to 1 Ru", 0.07], ["Ru to 5 Ru; C to 1 Ru (×3)", 0.11], ["Ru to 4 Ru; C to 1 Ru; C to 2 Ru; H to 1 Ru", 0.29]], "structure_Å": "Ru1 0.00 0.00 1.39; C2 1.32 0.00 3.01; H3 1.11 0.91 3.59; H4 1.11 -0.91 3.59; C5 2.65 0.01 2.38; C6 3.38 -1.20 2.01; H7 2.88 -2.16 2.28; H8 4.45 -1.21 2.21; C9 3.37 1.22 2.01; H10 4.44 1.24 2.20; H11 2.86 2.18 2.27; Ru(s) 0.72 1.50 -0.27; Ru(s) 0.72 -1.50 -0.27; Ru(s) -1.89 1.37 0.07; Ru(s) -1.89 -1.37 0.08; Ru(s) 2.95 0.00 0.20; Ru(s) 2.99 2.75 0.03"}, "run_times": ["a search for a fragment's poses with the learned potential PET-MAD (67 atoms): 511 s on 16 vCPUs (AMD EPYC).", "relaxations with a learned potential, and not DFT (67 atoms): 22 s on one shared H100.", "rev-vdW-DF2 relaxation of a slab, 5 runs (56 to 67 atoms): 27 to 523 s each on 16 vCPUs (AMD EPYC, Intel Xeon).", "rev-vdW-DF2 single point on a slab, with a search for lower electronic states, 3 runs (56 to 67 atoms): 19 to 242 s each on 16 vCPUs (AMD EPYC).", "r²SCAN+rVV10 single point on a slab, with a search for lower electronic states, 2 runs (56 to 67 atoms): 134 to 285 s each on 16 vCPUs (AMD EPYC).", "optB88-vdW single point on a slab, with a search for lower electronic states, 2 runs (56 to 67 atoms): 45 to 75 s each on 16 vCPUs (AMD EPYC, Intel Xeon).", "RPBE single point on a slab, with a search for lower electronic states, 2 runs (56 to 67 atoms): 51 to 65 s each on 16 vCPUs (Intel Xeon).", "rev-vdW-DF2 force constants of an adsorbate by finite differences in the DFT code, 2 runs (67 atoms): 311 to 1,231 s each on 16 vCPUs (AMD EPYC, Intel Xeon)."]}